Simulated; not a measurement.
{"formula": "Sc4PdCu2Ag", "space_group": "R-3m", "property": "Bader charges", "method": {"name": "r²SCAN, with Bader's analysis of the density", "program": "our DFT code", "known_error": "In our tests on over 100 crystals, our DFT code's and VASP's mean charges of an element differed by 0.01 e in the median, and by about 0.3 e at most, in perchlorates, where our DFT code's match a calculation with all the electrons."}, "notes": ["A Bader charge is not an oxidation state: in a salt it's usually smaller, and in an alloy it also counts how the atoms share the space.", "Our own script averages the atoms' charges, and gives any maximum of the density on a bond between two like atoms of a non-metal or metalloid to those atoms.", "Electrons between the atoms, as in an electride, count as an atom's unless the density has a maximum there."], "structure": {"cell": {"a": 4.666, "c": 22.867}, "sites": [["Sc", "6c", 0, 0, 0.1222], ["Sc", "6c", 0, 0, 0.3725], ["Pd", "3a", 0, 0, 0], ["Cu", "6c", 0, 0, 0.2475], ["Ag", "3b", 0, 0, 0.5]], "relaxed_in": "r²SCAN", "starting_structure": "a calculated one from the Alexandria database"}, "values": {"mean_charges_e": {"Sc": 1.54, "Pd": -1.98, "Cu": -1.31, "Ag": -1.56}, "mean_basin_volumes_Å3": {"Sc": 11.5, "Pd": 27.3, "Cu": 22.0, "Ag": 26.2}}, "ground_state": {"method": "r²SCAN", "program": "our DFT code", "energy_above_hull_meV_per_atom": 14, "magnetic_order": "none"}, "run_times": {"this_property": ["Our DFT code, r²SCAN single point with Bader charges (8 atoms, 784 k-points): 25 s on 4 vCPUs (AMD EPYC)."]}}